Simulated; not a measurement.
{"step": "BHBr* → BBr* + H*", "face": "W(110)", "about": "Part of a network of reactions for the thermal atomic layer deposition of W on itself. The slab was cut from the crystal at rev-vdW-DF2's lattice (a = 3.172 Å), and is 6.7 Å thick, with its lowest 50% of atoms held. In rev-vdW-DF2's tests of this slab with Cl, CO and an adatom, a finer k-mesh than the energies' moved an energy of adsorption by up to 0.04 eV (2.1%), a wider cell (where the site was the same) by 0.010 eV (0.5%), and more held layers by 0.02 eV (0.8%), where the percentages are of those energies' mean size.", "method": "Plane-wave PAW DFT in our DFT code. rev-vdW-DF2 made the structures and vibrations, from starts that learned potentials proposed, and r²SCAN+rVV10, optB88-vdW and RPBE are single points on those structures. optB88-vdW is close kin to rev-vdW-DF2, so their agreement shows little, and RPBE has no dispersion, so it binds large fragments too weakly. A star marks what is adsorbed. Each fragment is alone in its cell on a clean face, where a film that grows is crowded and rough. Energies are electronic, with no zero-point energy unless they say so. The slab is W64, with its lowest 32 atoms held, in a cell of 1.14 nm² by 22.5 Å, with a dipole correction. Its k-mesh is 3×3 for structures and 3×3 for energies, which are extrapolated from a Gaussian smearing of 0.2 eV. Each energy had a search for lower electronic states. rev-vdW-DF2's also tested for a magnet, and the other methods have spin only where it found one. Wavenumbers are with the slab held still, so by the reduced mass the stretch of a bond to one of its atoms is too low, by up to about half where that atom is much the lighter. Reactants and products are each at their lowest found, and apart, from runs that aren't among those timed here. Atoms count as bonded within 1.22 times the sum of their covalent radii plus 0.1 Å, and hollows of different stacking aren't told apart.", "search": "The learned potential PET-MAD began 18 scans and 40 guesses with the bonds half made, and refined the lowest, which it also tried at 24 other places. Another learned potential climbed from 32 copies of the lowest tops. DFT tried 4 of the lowest paths, and a lower one may exist. Moves between sites and conformers are taken to be faster than the step. One calculator jumped between all these structures, which is the likely cause of any warning on its trajectory's energy.", "known_errors": ["Against 15 barriers of small molecules on Ru, Rh, Ir and NiAl, derived from measurements (three are those of functionals that match molecular beams, one of them RPBE), the mean absolute error was 0.41 eV (46% of the mean size) in rev-vdW-DF2, 0.50 (55%) in r²SCAN+rVV10, 0.35 (39%) in optB88-vdW and 0.16 (18%) in RPBE. On average rev-vdW-DF2 put the 7 from the gas 0.56 eV (77%) too low, the 5 splittings on the surface 0.29 eV (31%) too low and the 3 recombinations 0.28 eV (22%) too high. In rev-vdW-DF2, 29 differences between them of over 0.2 eV (0.87 on average) were 58% off, and 86% had the right sign. So rev-vdW-DF2 missed our pass mark (0.2 eV and 25%, with differences under 50% off and 85% right in sign). RPBE met it. Trends between faces are barely tested. No measured case had a halogen, a precursor or a large ligand, or was on Mo or a silicide.", "A random 162 steps were searched again on PET-MAD alone, about three times as hard and from another seed. In rev-vdW-DF2 its top was over 0.1 eV lower (about 14% of a typical barrier) in 24, and that much higher in 11. Only 10 of the lower ones were converged saddles that lead to the products, and those were at most 0.5 eV lower.", "As a test of the program alone, VASP made r²SCAN+rVV10 single points on the same structures for 1099 steps of smaller fragments without spin. Its barriers differed from our DFT code's by a mean 0.004 eV (0.6% of their mean size), and by at most 0.03."], "outcome": "The top is a saddle that was converged on DFT's forces, with a negative curvature along its mode. DFT relaxations from its two sides gave the structures before and after it. Those could stop at 0.05 eV/Å, so either may be a shelf and no true minimum.", "top_above_the_reactants_eV": {"rev-vdW-DF2": 0.3, "r²SCAN+rVV10": 0.29, "optB88-vdW": 0.31, "RPBE": 0.21, "range": "0.10 eV, 36% of their mean size (0.02 eV without RPBE)"}, "reaction_energy_eV": {"rev-vdW-DF2": -0.15, "r²SCAN+rVV10": -0.19, "optB88-vdW": -0.15, "RPBE": -0.25, "range": "0.10 eV, 54% of their mean size (0.04 eV without RPBE)", "signs": "agree"}, "rates": {"about": "By transition-state theory, at kT/h over the highest in free energy of the top and the two sides, with no tunnelling, diffusion or count of equivalent paths. Where two fragments meet, a constant is per site, and is to be multiplied by both coverages. The adsorbate's atoms vibrate harmonically on a rigid slab, with imaginary modes and those under 50 cm⁻¹ raised to that, which understates the entropy of what is loosely bound.", "°C": [200, 300, 400], "forward": {"rev-vdW-DF2_zero_point_change_to_the_top_eV": -0.08, "rev-vdW-DF2_prefactor_over_the_top_at_300_°C_per_s": "6.2e+12", "log10_rate_constant_per_s": {"rev-vdW-DF2": [10.4, 10.9, 11.2], "r²SCAN+rVV10": [10.5, 10.9, 11.2], "optB88-vdW": [10.3, 10.8, 11.1], "RPBE": [11.4, 11.6, 11.9], "range": [1.1, 0.8, 0.8], "range_without_RPBE": [0.2, 0.1, 0.1]}}, "backward": {"rev-vdW-DF2_zero_point_change_to_the_top_eV": -0.03, "rev-vdW-DF2_prefactor_over_the_top_at_300_°C_per_s": "9.6e+12", "log10_rate_constant_per_s": {"rev-vdW-DF2": [8.6, 9.4, 10.0], "r²SCAN+rVV10": [8.1, 9.0, 9.6], "optB88-vdW": [8.4, 9.2, 9.8], "RPBE": [8.4, 9.3, 9.9], "range": [0.5, 0.4, 0.4], "range_without_RPBE": [0.5, 0.4, 0.4]}}}, "in_rev-vdW-DF2": {"apart": {"BHBr*": "B to 4 W; H to 1 W; Br to 1 W", "BBr*": "B to 4 W", "H*": "H to 3 W"}, "along_the_path": {"before": {"eV_against_the_top_on_the_structures_mesh": -0.3, "parting_B1–H2_Å": 1.28, "bonded": "B to 4 W; H to 1 W; Br to 1 W"}, "top": {"eV_against_the_top_on_the_structures_mesh": 0.0, "parting_B1–H2_Å": 1.7, "bonded": "B to 4 W; H to 2 W"}, "after": {"eV_against_the_top_on_the_structures_mesh": -0.3, "parting_B1–H2_Å": 2.5, "bonded": "B to 4 W; H to 3 W"}}, "at_the_top": {"bonds_to_the_slab_Å": {"B1–W(s)": [2.21, 2.22, 2.54, 2.71], "H2–W(s)": [1.87, 2.08]}, "own_bonds_Å": {"B1–Br3": 1.95}, "bader_charge_e": -0.87, "bader_charges_e": {"B1": -0.01, "H2": -0.34, "Br3": -0.52}, "work_function_eV": {"clean": 5.02, "with_it": 5.2}, "d_band_centre_of_the_bonded_atoms_when_clean_eV": 0.0, "largest_move_of_a_slab_atom_Å": 0.08, "wavenumbers_cm-1": "612i 32 44 156 255 403 739 760 1477", "structure_Å": "B1 0.00 0.00 1.48; H2 0.33 -1.67 1.39; Br3 0.09 0.33 3.40; W(s) -0.89 -1.39 0.01; W(s) -1.72 1.21 0.07; W(s) 1.89 -1.33 0.06; W(s) 1.03 1.29 0.00"}}, "run_times": ["a search for a fragment's poses with the learned potential PET-MAD (67 atoms): 160 s on 16 vCPUs (Intel Xeon).", "a search for a step's saddles with the learned potential PET-MAD (67 atoms): 233 s on 16 vCPUs (AMD EPYC).", "rev-vdW-DF2 search for a saddle and its ends in our DFT code, with the learned potential PET-MAD choosing the steps, 2 runs (67 atoms): 2,768 to 3,161 s each on 16 vCPUs (AMD EPYC, Intel Xeon).", "rev-vdW-DF2 relaxation of a slab in our DFT code (64 atoms): 78 s on 16 vCPUs (Intel Xeon).", "rev-vdW-DF2 single point on a slab in our DFT code, with a search for lower electronic states, 3 runs (64 to 67 atoms): 35 to 400 s each on 16 vCPUs (AMD EPYC).", "r²SCAN+rVV10 single point on a slab in our DFT code, with a search for lower electronic states, 2 runs (64 to 67 atoms): 196 to 581 s each on 16 vCPUs (Intel Xeon).", "optB88-vdW single point on a slab in our DFT code, with a search for lower electronic states, 2 runs (64 to 67 atoms): 63 to 75 s each on 16 vCPUs (AMD EPYC).", "RPBE single point on a slab in our DFT code, with a search for lower electronic states, 2 runs (64 to 67 atoms): 36 to 75 s each on 16 vCPUs (AMD EPYC).", "searches for saddles and their ends with a learned potential, and not DFT (67 atoms): 12 s on one shared H100.", "rev-vdW-DF2 force constants of an adsorbate by finite differences in our DFT code (67 atoms): 582 s on 16 vCPUs (AMD EPYC)."]}